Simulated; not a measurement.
{"formula": "Ca3B2N4", "space_group": "Pnnm", "property": "point defect", "of": {"defect": "Be on B's site", "site": ["B", "8h", 0.238, 0.0043, 0.2553]}, "method": {"name": "r²SCAN supercell at one k-point, searched from several starting structures in PBEsol, corrected for its size, and set against HSE06's band edges", "program": "VASP 6.6.1, with our DFT code for the band edges and the permittivity, and pydefect 0.10.1 for the correction", "known_error": "Twenty-four acceptors' levels were 0.26 eV from measured ones on average, and mostly too deep, and localised holes were up to 0.8 eV too deep; formation energies were 0.5 eV off for Schottky and Frenkel pairs, nearly all in halides, and a like calculation of neutral oxygen vacancies was 0.8 eV off."}, "notes": ["The remaining notes are on the crystal's structure and ground state.", "The gap in r²SCAN is typically 20 to 30% too narrow, by our tests."], "caution": "Some of these results are doubtful; see the notes after them.", "structure": {"cell": {"a": 7.354, "b": 10.429, "c": 10.191}, "sites": [["Ca", "2a", 0, 0, 0], ["Ca", "2b", 0, 0, 0.5], ["Ca", "2c", 0, 0.5, 0], ["Ca", "4g", 0.2471, 0.2416, 0], ["Ca", "8h", 0.0096, 0.7394, 0.2536], ["B", "4g", 0.259, 0.7399, 0], ["B", "8h", 0.238, 0.0043, 0.2553], ["N", "4g", 0.0773, 0.7457, 0], ["N", "4g", 0.4392, 0.728, 0], ["N", "8h", 0.2067, 0.1031, 0.1762], ["N", "8h", 0.2337, 0.4082, 0.1602]], "relaxed_in": "r²SCAN", "starting_structure": "a calculated one from the Alexandria database"}, "values": {"host_band_gap_eV": 3.57, "stable_charges": [0, -1], "further_charges_may_be_stable": true, "transition_levels": [{"charges": "0/-1", "above_valence_band_eV": 1.0, "below_conduction_band_eV": 2.57, "kind": "hole localised at the defect"}], "formation_energy_with_fermi_level_at_valence_band_top_eV": {"0": 2.35, "-1": 3.35}, "formation_energy_with_fermi_level_in_mid_gap_eV": 1.57, "growth_for_these_energies": {"favours_the_defect": "most", "chemical_potentials_from_elements_at_0_K_eV": {"Be": -1.57, "B": -2.31}, "in_equilibrium_with": ["N₂ gas at 1000 K and 1 bar", "solid Ca₃BN₃ from the Materials Project", "solid CaBe₂N₂ from the Materials Project"]}, "unpaired_electrons": {"0": 1, "-1": 0}, "capture_of_a_carrier": {"charge_before": 0, "captures": "electron", "zero_phonon_line_eV": 2.57, "relaxation_energy_eV": 0.7, "mean_phonon_energy_meV": 62, "huang_rhys_factor": 11.3, "classical_barrier_to_nonradiative_capture_eV": 1.23, "emission_peak_if_radiative_eV": 1.86, "emission_width_at_300_K_eV": 0.54}}, "ground_state": {"method": "r²SCAN", "program": "our DFT code", "energy_above_hull_meV_per_atom": 0, "magnetic_order": "none"}, "notes_on_the_results": {"notes": ["Charges from +1 to −1 were calculated, in a supercell of 108 atoms whose images lie 12.6 Å apart. There, at one mean-value k-point, away from Γ, VASP relaxed eight defect structures with PBEsol, and then, with r²SCAN, the best at each charge that the defect held. A relaxation stops, often at its first step in the second functional, once it is predicted to gain under 4 meV more in the first or 8 meV in the second, and that gain is counted. One that runs out of steps may have up to 50 meV left. The size correction (after Kumagai and Oba) uses a static permittivity of 13.5 to 14.4 by axis. Of two sites it is on the one that is lowest at a charge of −1, by 0.01 eV in PBEsol. Its other charges were started only there, and on another site its levels may differ.", "Aligned by the mean electrostatic potential, HSE06's valence-band top lies 0.49 eV below r²SCAN's, and its conduction-band bottom 0.17 eV above r²SCAN's, whose gap is 2.90 eV with the supercell's settings. Unless it is said below, a deep level stays put while those edges move, so its depth changes by that edge's shift.", "At the level (0/−1) the hole is localised on a single N (one with 1 Be and 4 Ca neighbours). Its energy is taken from the orbital that it empties, in the distorted cell with that orbital filled, since r²SCAN would spread it out, and moves with the valence-band top from r²SCAN to HSE06. It isn't known whether the defect can turn positive, since no starting structure put a second hole into the first one's distortion.", "At a charge of −1, it has 2 N at 1.48 Å, where B had 2 N at 1.33 Å. At a charge of 0 the defect has the localised hole. 56% of its orbital is on one N, with 22% on another N nearby. The first N's bond to Be, of 1.47 Å, lengthens by 0.01 Å, and its 4 bonds to Ca, of 2.24 to 2.55 Å, lengthen by between 0.03 and 0.13 Å.", "At a charge of 0 the defect can capture an electron from the conduction-band bottom, which frees 2.57 eV. The atoms then move, by 1.9 amu^½ Å in mass-weighted distance, and give 0.70 eV to phonons, so the emission peaks at 1.86 eV. Of that relaxation, 0.30 eV is the correction for the cell's size, mostly for the ions' polarisation beyond it. The motion and its forces are only those within the cell. By the forces that set off that motion, the phonons' mean energy is 62 meV, and so the Huang–Rhys factor is 11. That makes the band 0.49 eV wide at half its height in the cold, and 0.54 eV at 300 K. The two states' parabolas cross 1.2 eV up, which is the classical barrier to capture without light. Any error in HSE06's gap passes into these energies. Stiff modes rule the phonons' mean energy, so the Huang–Rhys factor is a lower bound. In our tests in GaN, this method's emission peaks were 0.15 to 0.9 eV too low.", "N₂ is taken as no richer than at 1000 K and 1 bar, and all else is at 0 K. With the Fermi level less than 0.22 eV below the conduction-band bottom its energy is below zero, so it would form until it had pushed the Fermi level back.", "Only the nearest neighbours are listed, so longer bonds may be left out. HSE06 often makes so wide a gap too narrow, by a few tenths of an eV or, in the widest, by over 2 eV, so levels may lie further from one edge or both than is given, and one just inside the true gap may be missed. The edges' error also passes into the formation energies of charged states, and of those with a shallow or localised carrier.", "Another form of this crystal is 3 meV per atom lower, so this one may be unstable to a distortion that this supercell can't hold."]}, "run_times": {"this_property": ["Our DFT code, r²SCAN single point (54 atoms, 3×3×3 k-mesh): 15 s on 16 vCPUs (AMD EPYC).", "Our DFT code, HSE06 single point (54 atoms, 3×3×3 k-mesh): 4.8 min on 32 vCPUs (AMD EPYC).", "Our DFT code, r²SCAN single point with band energies (54 atoms, 36 k-points, bands at 4 k-points): 28 s on 16 vCPUs (AMD EPYC).", "Our DFT code, r²SCAN DFPT Γ-point phonons, permittivity and Born charges with their ground state (54 atoms, 24 k-points, further k-points of its own for the field's response): 4.8 min on 16 vCPUs (AMD EPYC).", "pydefect, finite-size charge corrections, 10 runs: 2 to 4 s each on 4 vCPUs (AMD EPYC), summing to 26 s.", "Its runs, timed or not, include those on the perfect crystal, and any on an element, but not those behind its hull of competing phases."]}}